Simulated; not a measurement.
{"formula": "MgHf2Zr2", "space_group": "Cmcm", "property": "plasma frequency and Fermi velocity", "method": {"name": "r²SCAN", "program": "The DFT code and BoltzTraP2 26.3.1", "known_error": "In our tests on 28 metals, its plasma frequencies missed the measured ones by 13% in the median and were mostly too high, most of all in the magnets Fe and FeSn, at 1.7 and 2.6 times the measured."}, "notes": ["BoltzTraP2 interpolated the bands from 399 irreducible k-points. The sums over the Fermi surface are at 300 K, without spin–orbit coupling. The plasma frequency is Drude's, unscreened. All electrons are taken to have one mean free path λ, which isn't calculated. Correlations that make electrons heavier are left out.", "These are the figures of the magnetic order that is given, and can change much with that order."], "caution": "The crystal's structure or ground state is in some doubt; see the notes after the results.", "values": {"plasma_frequency_eV": 2.18, "rms_fermi_velocity_1e5_m_per_s": 2.46, "resistivity_times_mean_free_path_1e-16_ohm_m2": 28.7, "lowest_plasma_frequency_eV": 1.73, "highest_plasma_frequency_eV": 2.7, "resistivity_times_mean_free_path_along_best_axis_1e-16_ohm_m2": 20.6, "resistivity_times_mean_free_path_along_worst_axis_1e-16_ohm_m2": 39.6, "spin_polarisation_of_current_percent": 8}, "structure": {"cell": {"a": 16.092, "b": 5.494, "c": 5.141}, "sites": [["Mg", "4c", 0, 0.1789, 0.25], ["Hf", "8g", 0.2034, 0.1645, 0.25], ["Zr", "8g", 0.1038, 0.6811, 0.25]], "relaxed_in": "r²SCAN", "starting_structure": "a calculated one from the Alexandria database"}, "ground_state": {"method": "r²SCAN", "program": "dft", "energy_above_hull_meV_per_atom": 55, "magnetic_order": "ferromagnetic", "kind_of_order_is_decided_in_this_method": false}, "notes_on_the_results": {"notes": ["The plasma frequency is 2.70 eV along c, 1.99 along b and 1.73 along a, with a root mean square of 2.18.", "The resistivity times λ is 20.6 × 10⁻¹⁶ Ω m² along c, 32.5 along b and 39.6 along a, with a harmonic mean of 28.7.", "The mean plasma frequency is 1.60 eV for the majority spin and 1.48 eV for the minority spin, which add in squares. In these sums the two spins have 0.25 and 0.43 states per eV and atom, with root-mean-square velocities of 2.96 and 2.10 × 10⁵ m/s. With one relaxation time, the current's spin polarisation is 8%, in favour of the majority spin.", "The remaining notes are on the crystal's structure and ground state.", "The magnetic order is undecided, since the lowest states are too close to rank with confidence. DFT often gives a metal weak moments that the real one lacks, so this one's may not be real."]}, "run_times": {"this_property": ["r²SCAN single point with band energies, 5 runs (10 atoms, 480 k-points, spin-polarised): from 28 s (bands at 68 k-points) to 79 s (bands at 320 k-points) on 16 vCPUs, summing to 3.9 min.", "BoltzTraP2, band interpolation and Boltzmann transport, 3 runs (10 atoms): from 4 s (17 bands, 68 irreducible k-points) to 5 s (19 bands, 399 irreducible k-points) on 4 vCPUs (AMD EPYC), summing to 14 s.", "Together these used 63 vCPU-minutes."]}}